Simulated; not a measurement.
{"material": "Pm-3m NiAl(110) on I4/mcm W₅Si₃(110)", "family": "joints between two conductors", "design": {"substrate": "W5Si3", "film": "NiAl", "fit": 1}, "method": "One abrupt interface between two stoichiometric slabs in vacuum, at 0 K, with the film strained to the substrate. Indices are on the axes of each space group's standard setting. Each crystal was relaxed beforehand in r²SCAN+rVV10 in VASP. The learned potential PET-MAD ranked its faces and endings, and with D3 chose the arrangement, and but for magnetic metals and some other magnets set the film's thinning and inner displacements and each slab's far face, which DFT holds as they are. r²SCAN+rVV10 in our DFT code (PAW, 480 eV, dipole correction) relaxed up to 6 Å on each side of the interface, and the same atoms of each slab alone, for up to three pairs of endings. The values are those of the pair with the highest work of separation less the cost of its two cuts, which is the potential's less what the bare slabs gain in DFT.", "check_against_measurements": {"summary": "The works were compared with published values for 30 pairs. The 6 pairs of solid elements, whose values rest on estimated surface energies, were 0.27 J/m² off (root mean square), but the 24 of a metal on a carbide, nitride or boride, mostly measured as liquid drops and then raised by 28% (the median by which the solid metals' calculated surface energies exceed their liquids' measured surface tensions), were 1.3 J/m² too high on average, and their differences hardly beat predicting none (1.15 against 1.26 J/m²). The work functions of 41 faces, nearly all of elements, were 0.31 eV off, and 0.11 eV too low on average. Works between other compounds, and the distance, are unchecked. About a fifth of the library was added after this comparison: most of its magnets, ordered alloys and semimetals, every crystal of over 24 atoms, and those with Pr, Nd or a noble gas.", "properties": {"work of separation": {"bar": "missed, with an error in a change of 1.18 J/m², against a bar of 0.45 and 1.44 for predicting no change", "least_change_taken_as_resolved": "1.45 J/m²"}, "contact potential": {"bar": "missed, with an error in a change of 0.41 eV, against a bar of 0.30 and 0.82 for predicting no change", "least_change_taken_as_resolved": "0.45 eV"}}}, "warnings": ["Nothing tests how far the two crystals would react in time, or whether this interface could be grown. Other faces, endings or oxygen contents can give very different values."], "substrate": {"formula": "W5Si3", "space_group": "I4/mcm", "lattice_lengths_A": [9.595, 9.595, 4.925], "face": "(110)", "cells_in_the_ending": 1, "outer_planes_before_relaxing": "W₂Si, W₂ at 1.0 Å, W₂Si₂ at 2.4 Å", "on_the_relaxed_bare_face": "each element's outermost atom lies at a depth of 0.0 Å for Si and 0.3 Å for W", "bare_work_function_eV": 4.7}, "film": {"formula": "NiAl", "space_group": "Pm-3m", "lattice_lengths_A": [2.857, 2.857, 2.857], "face": "(110)", "cells_in_the_ending": 1, "outer_planes_before_relaxing": "NiAl, NiAl at 2.0 Å", "on_the_relaxed_bare_face": "each element's outermost atom lies at a depth of 0.0 Å for Al and 0.2 Å for Ni", "note": "The lattice lengths are the unstrained crystal's, and the bare levels the strained film's.", "bare_work_function_eV": 4.88}, "fit": "6 cells of NiAl(110) on 2 of W₅Si₃(110), with [1-11] along [001], in 66.8 Å² and 136 atoms; the film is strained by −0.5% and −3.0% in the plane and +1.3% along its normal", "values": {"work_of_separation_J_per_m2": 3.77, "shortest_distance_across_A": 2.33, "contact_potential_eV": 0.18}, "standard_errors": {}, "definitions": {"work_of_separation_J_per_m2": "The energy to part the interface into two relaxed slabs, with the film still strained.", "shortest_distance_across_A": "The shortest distance between an atom of the substrate and one of the film.", "contact_potential_eV": "The film's work function less the substrate's, on the bare faces that join."}, "search": ["the learned potential PET-MAD, with D3's dispersion, relaxed 32 placings of 3 pairs of endings, and has a work of separation of 3.84 J/m² for this one", "W₅Si₃ ends, before relaxing and in one cell of its face, in W₂Si, W₂ at 1.0 Å, W₂Si₂ at 2.4 Å", "NiAl ends, before relaxing and in one cell of its face, in NiAl, NiAl at 2.0 Å"], "other_endings": ["in the same DFT with W₅Si₃ ending in Si, W₂Si at 1.0 Å, W₂ at 2.0 Å (the cut goes through a plane of Si₂, and leaves it partly filled, with Si), which ranks 0.55 J/m² behind: contact potential −0.09 eV and work of separation 3.29 J/m², with a bare work function of 4.97 eV for W₅Si₃ and Ni–Si nearest across (its joined cell's furthest atom, of Ni, moved 0.53 Å)", "in the same DFT with W₅Si₃ ending in Si₂, W₂Si at 1.0 Å, W₂ at 2.0 Å, which ranks 0.90 J/m² behind: contact potential +0.05 eV and work of separation 2.89 J/m², with a bare work function of 4.83 eV for W₅Si₃ and Ni–Si nearest across (its joined cell's furthest atom, of Ni, moved 0.57 Å)"], "bonding": "shortest distance across 2.33 Å (Ni–Si, the film's atom first); contacts within 1.17 times their covalent radii and 0.7 Å of both atoms' shortest: Ni–Si 4.5 per nm² at 2.33–2.48 Å, Ni–W 19.5 per nm² at 2.36–2.99 Å, Al–W 15.0 per nm² at 2.47–3.20 Å, Al–Si 4.5 per nm² at 2.52–2.71 Å", "structure": {"cell_A": [[4.925, 0.0, 0.0], [0.0, 13.57, 0.0], [0.0, 0.0, 38.4]], "symbols": "Si Si W W Si W W W W Si Si W W Si W W Si Si W W Si W W W W Si Si W W Si W W Si Si W W Si W W W W Si Si W W Si W W Si Si W W Si W W W W Si Si W W Si W W Ni Al Ni Al Ni Al Ni Al Ni Al Ni Al Ni Al Ni Al Ni Al Ni Al Ni Al Ni Al Ni Al Ni Al Ni Al Ni Al Ni Al Ni Al Ni Al Ni Al Ni Al Ni Al Ni Al Ni Al Ni Al Ni Al Ni Al Ni Al Ni Al Ni Al Ni Al Ni Al Ni Al Ni Al Ni Al Ni Al", "substrate_atoms": 64, "positions_from_the_learned_potential_A": [[1.23, 0.01, 6.76], [3.69, 0.0, 6.76], [4.92, 4.76, 7.87], [0.0, 2.03, 7.87], [2.46, 3.39, 7.86], [2.46, 1.05, 8.81], [2.46, 5.73, 8.81], [1.23, 3.39, 10.25], [3.7, 3.39, 10.24], [0.0, 5.69, 10.2], [0.0, 1.1, 10.2], [2.47, 5.78, 11.57], [2.46, 1.0, 11.57], [2.46, 3.39, 12.48], [4.93, 2.03, 12.6], [4.93, 4.76, 12.6], [3.69, 0.0, 13.6], [1.23, 0.0, 13.6], [2.46, 4.75, 14.6], [2.46, 2.03, 14.59], [0.01, 3.38, 14.7], [4.92, 0.99, 15.64], [0.0, 5.76, 15.64], [3.7, 3.38, 16.96], [1.22, 3.39, 16.99], [2.48, 5.67, 16.97], [2.45, 1.06, 16.94], [0.01, 5.84, 18.42], [4.92, 1.01, 18.39], [4.83, 3.43, 19.34], [2.46, 1.98, 19.2], [2.45, 4.8, 19.29], [3.69, 6.79, 6.76], [1.23, 6.79, 6.76], [2.46, 11.55, 7.87], [2.46, 8.81, 7.87], [4.92, 10.18, 7.86], [4.93, 7.84, 8.81], [0.0, 12.52, 8.81], [3.69, 10.18, 10.25], [1.23, 10.18, 10.24], [2.47, 12.47, 10.2], [2.46, 7.88, 10.2], [0.0, 12.57, 11.57], [0.0, 7.78, 11.57], [4.93, 10.18, 12.48], [2.46, 8.81, 12.6], [2.46, 11.54, 12.6], [1.23, 6.78, 13.6], [3.69, 6.78, 13.6], [4.92, 11.54, 14.6], [0.0, 8.82, 14.58], [2.46, 10.17, 14.7], [2.47, 7.78, 15.63], [2.46, 12.55, 15.63], [1.23, 10.19, 16.97], [3.68, 10.19, 16.96], [0.0, 12.47, 17.01], [0.02, 7.87, 16.91], [2.48, 12.58, 18.46], [2.49, 7.76, 18.36], [2.46, 10.11, 19.32], [4.92, 8.83, 19.14], [4.92, 11.58, 19.37], [1.72, 3.86, 31.49], [0.9, 6.13, 31.64], [0.08, 4.99, 29.49], [2.54, 4.99, 29.54], [1.72, 3.86, 27.5], [0.9, 6.12, 27.49], [0.09, 4.99, 25.45], [2.54, 5.0, 25.48], [1.71, 3.82, 23.54], [0.84, 6.16, 23.34], [0.02, 4.93, 21.18], [2.47, 5.05, 21.75], [3.36, 6.12, 31.49], [2.54, 8.39, 31.64], [1.72, 7.25, 29.49], [4.18, 7.25, 29.54], [3.36, 6.12, 27.5], [2.54, 8.38, 27.49], [1.72, 7.26, 25.42], [4.19, 7.27, 25.49], [3.39, 6.16, 23.53], [2.51, 8.35, 23.33], [1.32, 6.98, 20.59], [3.81, 7.11, 20.87], [1.72, 10.65, 31.49], [0.9, 12.91, 31.64], [0.08, 11.78, 29.49], [2.54, 11.78, 29.54], [1.72, 10.65, 27.5], [0.9, 12.91, 27.49], [0.1, 11.78, 25.48], [2.55, 11.78, 25.46], [1.72, 10.65, 23.4], [0.98, 12.98, 23.42], [4.91, 11.83, 21.73], [2.46, 11.79, 21.3], [0.08, 8.39, 31.49], [4.19, 10.65, 31.64], [3.36, 9.52, 29.49], [0.9, 9.52, 29.54], [0.08, 8.38, 27.5], [4.19, 10.65, 27.49], [3.33, 9.51, 25.47], [0.89, 9.51, 25.45], [0.03, 8.37, 23.43], [4.15, 10.61, 23.52], [3.45, 9.58, 21.4], [0.93, 9.49, 21.46], [3.36, 12.91, 31.49], [2.54, 1.6, 31.64], [1.72, 0.47, 29.49], [4.18, 0.47, 29.54], [3.36, 12.91, 27.5], [2.54, 1.6, 27.49], [1.76, 0.47, 25.42], [4.21, 0.47, 25.45], [3.41, 12.93, 23.43], [2.58, 1.6, 23.36], [1.31, 0.19, 20.64], [3.87, 0.43, 21.0], [0.08, 1.6, 31.49], [4.19, 3.86, 31.64], [3.36, 2.73, 29.49], [0.9, 2.73, 29.54], [0.08, 1.6, 27.5], [4.19, 3.86, 27.49], [3.35, 2.72, 25.47], [0.88, 2.7, 25.47], [0.05, 1.59, 23.33], [4.21, 3.87, 23.44], [3.49, 2.9, 21.35], [1.04, 2.61, 21.42]], "relaxed_positions_A": [[1.23, 0.01, 6.76], [3.69, 0.0, 6.76], [4.92, 4.76, 7.87], [0.0, 2.03, 7.87], [2.46, 3.39, 7.86], [2.46, 1.05, 8.81], [2.46, 5.73, 8.81], [1.23, 3.39, 10.25], [3.7, 3.39, 10.24], [0.0, 5.69, 10.2], [0.0, 1.1, 10.2], [2.47, 5.78, 11.57], [2.46, 1.0, 11.57], [2.46, 3.39, 12.48], [4.93, 2.03, 12.6], [4.93, 4.76, 12.6], [3.69, 0.0, 13.6], [1.23, 0.0, 13.6], [2.46, 4.76, 14.61], [2.47, 2.03, 14.61], [0.0, 3.38, 14.7], [4.93, 0.99, 15.66], [0.01, 5.75, 15.65], [3.7, 3.37, 16.97], [1.22, 3.38, 16.99], [2.47, 5.67, 16.99], [2.45, 1.05, 16.94], [0.03, 5.86, 18.46], [4.93, 0.97, 18.44], [4.81, 3.42, 19.33], [2.46, 1.99, 19.18], [2.45, 4.79, 19.29], [3.69, 6.79, 6.76], [1.23, 6.79, 6.76], [2.46, 11.55, 7.87], [2.46, 8.81, 7.87], [4.92, 10.18, 7.86], [4.93, 7.84, 8.81], [0.0, 12.52, 8.81], [3.69, 10.18, 10.25], [1.23, 10.18, 10.24], [2.47, 12.47, 10.2], [2.46, 7.88, 10.2], [0.0, 12.57, 11.57], [0.0, 7.78, 11.57], [4.93, 10.18, 12.48], [2.46, 8.81, 12.6], [2.46, 11.54, 12.6], [1.23, 6.78, 13.6], [3.69, 6.78, 13.6], [4.93, 11.56, 14.62], [0.0, 8.82, 14.6], [2.47, 10.17, 14.69], [2.47, 7.78, 15.65], [2.46, 12.53, 15.64], [1.24, 10.17, 16.96], [3.69, 10.17, 16.96], [-0.01, 12.46, 17.03], [0.03, 7.86, 16.91], [2.49, 12.61, 18.5], [2.5, 7.73, 18.43], [2.47, 10.14, 19.3], [4.92, 8.82, 19.14], [4.93, 11.56, 19.37], [1.7, 3.85, 31.51], [0.88, 6.11, 31.67], [0.06, 4.97, 29.51], [2.52, 4.98, 29.56], [1.7, 3.84, 27.52], [0.88, 6.11, 27.51], [0.07, 4.97, 25.46], [2.53, 4.98, 25.5], [1.71, 3.81, 23.54], [0.82, 6.13, 23.34], [0.02, 4.9, 21.12], [2.47, 5.03, 21.75], [3.35, 6.11, 31.51], [2.52, 8.37, 31.67], [1.7, 7.24, 29.51], [4.16, 7.24, 29.56], [3.34, 6.11, 27.52], [2.52, 8.37, 27.51], [1.69, 7.24, 25.43], [4.17, 7.25, 25.5], [3.37, 6.13, 23.56], [2.49, 8.32, 23.32], [1.34, 6.98, 20.67], [3.85, 7.13, 20.98], [1.7, 10.63, 31.51], [0.88, 12.89, 31.67], [0.06, 11.76, 29.51], [2.52, 11.76, 29.56], [1.7, 10.63, 27.52], [0.88, 12.89, 27.51], [0.08, 11.76, 25.47], [2.53, 11.76, 25.47], [1.7, 10.62, 23.41], [0.96, 12.97, 23.42], [4.91, 11.81, 21.72], [2.45, 11.78, 21.32], [0.06, 8.37, 31.51], [4.17, 10.63, 31.67], [3.34, 9.5, 29.51], [0.88, 9.5, 29.56], [0.06, 8.37, 27.52], [4.17, 10.63, 27.51], [3.29, 9.49, 25.47], [0.86, 9.49, 25.45], [-0.01, 8.33, 23.37], [4.13, 10.58, 23.5], [3.45, 9.57, 21.34], [0.94, 9.48, 21.45], [3.35, 12.89, 31.51], [2.52, 1.59, 31.67], [1.7, 0.45, 29.51], [4.16, 0.45, 29.56], [3.34, 12.89, 27.52], [2.52, 1.58, 27.51], [1.74, 0.45, 25.44], [4.19, 0.46, 25.46], [3.39, 12.9, 23.44], [2.56, 1.57, 23.36], [1.33, 0.19, 20.68], [3.87, 0.42, 21.02], [0.06, 1.58, 31.51], [4.17, 3.85, 31.67], [3.34, 2.71, 29.51], [0.88, 2.71, 29.56], [0.06, 1.58, 27.52], [4.17, 3.84, 27.51], [3.34, 2.71, 25.48], [0.87, 2.68, 25.48], [0.03, 1.57, 23.33], [4.21, 3.86, 23.43], [3.48, 2.88, 21.35], [1.03, 2.6, 21.42]], "largest_force_eV_per_A": 0.024}, "run_times": ["structure search with the learned potential PET-MAD and D3 (136 atoms): 224 s on 16 vCPUs (AMD EPYC).", "r²SCAN+rVV10 relaxation of a slab in our DFT code, 7 runs (64 to 136 atoms): 81 to 507 s each on 16 vCPUs (AMD EPYC).", "r²SCAN+rVV10 single point of a slab in our DFT code, 3 runs (136 atoms): 288 to 351 s each on 60 vCPUs (Intel Xeon).", "r²SCAN+rVV10 single point of a slab in our DFT code, 4 runs (64 to 72 atoms): 80 to 113 s each on 16 vCPUs (AMD EPYC)."]}